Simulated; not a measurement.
{"what": "Decomposition of C2H4 in the gas", "formula": "C2H4", "about": "The first step by which one uncharged molecule falls into two, in the gas, which competes with atomic layer deposition. Routes of several steps, chains of radicals, reactions between molecules and those on surfaces weren't searched, and any of them can be far faster. The molecule is a precursor, a co-reactant or a possible by-product of a cycle that deposits a conductor, and may never have been made. Formulas show which atoms are joined, and no multiple bonds.", "method": {"program": "Our DFT code, in Gaussian basis sets, with all electrons and scalar relativity (X2C), but for the values that are marked as in plane waves.", "search": "The learned potential OrbMol-v2 searched each species' shapes, conformers and spins. It also ranked the breaking of every bond outside a ring, and the usual eliminations, in which an atom or group moves through a ring of up to six to another that then leaves. It sought the saddles of up to six with low products. DFT followed the loss of each ligand from a metal, and what the potential found likeliest of the rest. Retro-ene steps, those that break two bonds of a ring, and most within one alkyl group weren't searched.", "structures": "The lowest few forms of each low spin, and the saddles, were relaxed in PBE0-D3(BJ), which also gave the harmonic vibrations. That used x2c-TZVPPall on C and H, and the energies' basis on other atoms.", "energies": "Single points on those structures, each with a search for lower electronic states, in x2c-TZVPPall (quadruple zeta from K on) with added diffuse functions, and with no counterpoise correction. Open shells are unrestricted, and so is a singlet where that lowers it. Each species has the spin that is lowest in ωB97M-V, which is the main method, and a saddle has the molecule's. ωB97M(2) is a double hybrid, which can fail badly for a partly filled d shell.", "CCSD(T)": "On restricted Hartree–Fock orbitals, in x2c-TZVPPall, plus MP2's change on going to x2c-QZVPPall with added diffuse functions. Hf to Hg instead have cc-pwCVTZ-PP and cc-pwCVQZ-PP, with core potentials. The valence is correlated, with any shells just under it. It isn't extrapolated to a complete basis.", "ωB97M-V in PySCF": "A repeat in a second code, PySCF, on the same structures, in def2-TZVPPD, which has core potentials beyond Kr and otherwise no relativity.", "plane_waves": "Four functionals that are used on metals' surfaces are shown for comparison, and enter no rate. They are PAW single points on the same structures and spins, with 10 Å or more between periodic images, and cutoffs centred on 510 or 570 eV. RPBE has no dispersion, and optB88-vdW is close kin to rev-vdW-DF2, so their agreement shows little.", "thermal_terms": "An ideal gas of rigid rotors with unscaled harmonic vibrations, in one conformer. The entropy of modes under about 100 cm⁻¹ is damped by Grimme's formula. All the methods share these terms, and the spin–orbit shift.", "charges_and_bond_orders": "Intrinsic charges come from our DFT code's own form of intrinsic atomic orbitals, and bond orders are Wiberg–Mayer indices in similar orbitals.", "rates": "A channel with a saddle has transition-state theory's rate, with no tunnelling. One without is a rough ceiling, as no path was calculated: the equilibrium constant, times the rate at which its products would rejoin at every collision of hard spheres 5 Å across. That ceiling and kT/h cap every channel. A barrier to rejoining, a change of spin or the need to line up can make the real rate lower by powers of ten. Each is then slowed to 100 Pa of N2 by Lindemann and Hinshelwood's formula, with strong collisions and harmonic states. They're forward rates alone, and an error of 10 kJ/mol changes one 8-fold at 300 °C. The shared entropies' error can be tenfold too, and isn't in the spread."}, "check_against_measurements": "On 36 measured main-group bond enthalpies (nearly all to H, halogens or alkyls, and none of them to Ga or In), ωB97M-V is off by a mean of 10 kJ/mol (3.1%), and passes the marks that were set beforehand. Against 5 measured rates of silanes' and aluminium alkyls' eliminations at high pressure, the rates were off by a mean factor of 18.1 in ωB97M-V, 19.8 in PBE0-D3(BJ) and 86.0 in r²SCAN-D4. As free-energy barriers, in ωB97M-V, 8 differences between them of over 0.2 eV (0.68 on average) were 29% off, and 100% had the right sign. So ωB97M-V missed our pass mark (tenfold, with differences under 50% off and 85% right in sign). No transition metal's rate was checked, nor the slowing at low pressure.", "searched": {"starts_of_the_molecule": 24, "channels_ranked_by_the_learned_potential": 3, "saddles_sought": 1, "saddles_that_it_found": 1}, "doubts": ["A molecule with a ring or a multiple bond often falls apart fastest by a shift of hydrogen, a retro-ene step or its ring's opening, which the total lacks.", "Some of these results are doubtful; see the notes after them."], "channels": [{"reaction": "C2H4 → CH2CH + H", "how": "a covalent bond breaks", "products_less_the_molecule": {"enthalpy_at_298_K_kJ_per_mol": {"ωB97M-V": 462.2, "PBE0-D3(BJ)": 447.1, "r²SCAN-D4": 439.4, "ωB97M(2)": 464.5, "CCSD(T)": 461.3, "ωB97M-V in PySCF": 462.2}, "agreement": "They agree on its sign, and span 25 kJ/mol, or 5% of ωB97M-V's.", "the_same_in_plane_waves": {"rev-vdW-DF2": 456.1, "r²SCAN+rVV10": 439.2, "optB88-vdW": 452.4, "RPBE": 434.2}, "PBE0-D3(BJ)_entropy_at_298_K_and_1_bar_J_per_mol_K": 129}, "ceiling_on_the_forward_rate_at_300_°C": {"log10_per_s_in_100_Pa_of_N2": {"ωB97M-V": -26.8, "PBE0-D3(BJ)": -25.5, "r²SCAN-D4": -24.9, "ωB97M(2)": -27.0, "CCSD(T)": -26.7}, "in_ωB97M-V": {"at_high_pressure": {"log10_per_s": -24.6, "Arrhenius_energy_kJ_per_mol": 465, "log10_of_the_prefactor_per_s": 17.7}, "log10_of_the_share_of_10_Pa_of_this_reactant_that_this_step_alone_would_split_at_equilibrium": -15.6}}}, {"reaction": "C2H4 → C2H2 + H2", "how": "an elimination", "products_less_the_molecule": {"enthalpy_at_298_K_kJ_per_mol": {"ωB97M-V": 185.1, "PBE0-D3(BJ)": 204.6, "r²SCAN-D4": 192.5, "ωB97M(2)": 180.5, "CCSD(T)": 177.7, "ωB97M-V in PySCF": 185.4}, "agreement": "They agree on its sign, and span 27 kJ/mol, or 15% of ωB97M-V's.", "the_same_in_plane_waves": {"rev-vdW-DF2": 178.9, "r²SCAN+rVV10": 192.8, "optB88-vdW": 175.5, "RPBE": 175.2}, "PBE0-D3(BJ)_entropy_at_298_K_and_1_bar_J_per_mol_K": 111}, "saddle": "The learned potential found a saddle, but neither PBE0-D3(BJ) nor ωB97M-V gave one from it that joins these. It has no rate."}], "these_channels_together": {"conditions": "10 Pa of the vapour in 100 Pa of N2. In ωB97M-V at 300 °C the fastest is C2H4 → CH2CH + H, which has only a ceiling. It's for single molecules, with no oligomer counted.", "fastest_of_them_at_300_°C": "the same in every method", "log10_of_the_ceiling_on_the_forward_rate_per_s": {"100 °C": {"ωB97M-V": -49.0, "PBE0-D3(BJ)": -47.0, "r²SCAN-D4": -45.9, "ωB97M(2)": -49.3, "CCSD(T)": -48.8}, "200 °C": {"ωB97M-V": -35.5, "PBE0-D3(BJ)": -34.0, "r²SCAN-D4": -33.1, "ωB97M(2)": -35.7, "CCSD(T)": -35.4}, "300 °C": {"ωB97M-V": -26.8, "PBE0-D3(BJ)": -25.5, "r²SCAN-D4": -24.9, "ωB97M(2)": -27.0, "CCSD(T)": -26.7}, "400 °C": {"ωB97M-V": -20.7, "PBE0-D3(BJ)": -19.6, "r²SCAN-D4": -19.1, "ωB97M(2)": -20.8, "CCSD(T)": -20.6}}, "spread_across_methods_in_powers_of_ten": {"100 °C": 3.3, "200 °C": 2.6, "300 °C": 2.1, "400 °C": 1.8}, "°C_at_which_the_ceiling_on_the_forward_rate_reaches_0.01_per_s": {"ωB97M-V": "over 800", "PBE0-D3(BJ)": "over 800", "r²SCAN-D4": "over 800", "ωB97M(2)": "over 800", "CCSD(T)": "over 800"}, "°C_at_which_C2H4 → CH2CH + H_alone_would_split_1%_of_10_Pa_of_its_reactant_at_equilibrium": {"ωB97M-V": "over 800", "PBE0-D3(BJ)": "over 800", "r²SCAN-D4": "over 800", "ωB97M(2)": "over 800", "CCSD(T)": "over 800"}}, "species": [{"species": "C2H4", "spin_in_ωB97M-V": "singlet", "in_PBE0-D3(BJ)": {"bond_lengths_Å": {"C–H": [1.08], "C–C": [1.32]}, "dipole_moment_D": 0.0, "highest_filled_level_eV": -7.92, "orbital_gap_eV": 7.9, "zero_point_energy_kJ_per_mol": 134.2, "entropy_at_298_K_J_per_mol_K": 219, "atoms_Å": "C 0.000 0.000 0.000; H 0.339 -0.491 0.905; H 0.673 0.726 -0.442; C -1.177 -0.274 -0.539; H -1.516 0.216 -1.444; H -1.849 -1.000 -0.097"}}, {"species": "CH2CH", "spin_in_ωB97M-V": "doublet", "in_PBE0-D3(BJ)": {"bond_lengths_Å": {"C–H": [1.08, 1.09], "C–C": [1.3]}, "atoms_Å": "C 0.000 0.000 0.000; H -0.295 -0.406 0.955; C 0.693 -0.365 -1.039; H 0.829 0.285 -1.900; H 1.172 -1.344 -1.094"}}, {"species": "H", "spin_in_ωB97M-V": "doublet"}, {"species": "C2H2", "spin_in_ωB97M-V": "singlet", "in_PBE0-D3(BJ)": {"bond_lengths_Å": {"C–H": [1.06], "C–C": [1.2]}, "atoms_Å": "C 0.000 0.000 0.000; H 0.705 0.551 0.575; C -0.793 -0.620 -0.647; H -1.498 -1.171 -1.223"}}, {"species": "H2", "spin_in_ωB97M-V": "singlet", "in_PBE0-D3(BJ)": {"bond_lengths_Å": {"H–H": [0.74]}, "atoms_Å": "H 0.000 0.000 0.000; H -0.017 0.678 -0.309"}}], "relaxed_again_in_plane_waves": {"method": "From the same search, relaxed in rev-vdW-DF2 with the spin held, and with vibrations by finite differences. Its entropy is harmonic, at 1 bar, with softer modes raised to 50 cm⁻¹.", "species": [{"species": "C2H4", "in_rev-vdW-DF2": {"spin": "singlet", "entropy_at_298_K_J_per_mol_K": 219, "wavenumbers_cm⁻¹_(imaginary_as_negative)": "810 936 937 1033 1206 1341 1429 1640 3042 3054 3113 3141"}}]}, "notes_on_the_results": {"doubts": ["The total lacks C2H4 → C2H2 + H2, which has no rate but may be faster."]}, "run_times": ["search over shapes, conformers and spins, with the learned potential OrbMol-v2, 4 runs (2 to 6 atoms): 12 to 28 s each on 4 vCPUs (AMD EPYC, Intel Xeon).", "rev-vdW-DF2 relaxations and vibrations in plane waves, in our DFT code (6 atoms): 220 s on 8 vCPUs (AMD EPYC).", "single points in four functionals in plane waves, in our DFT code, 6 runs (1 to 6 atoms): 44 to 120 s each on 8 vCPUs (AMD EPYC).", "PBE0-D3(BJ) relaxations and vibrations, in our DFT code, 5 runs (1 to 6 atoms): 3 to 36 s each on 4 vCPUs (AMD EPYC).", "single points in four functionals, with PBE0's charges and bond orders, in our DFT code, 5 runs (1 to 6 atoms): 4 to 16 s each on 4 vCPUs (AMD EPYC).", "survey of the ways to fall apart, with the learned potential OrbMol-v2 (6 atoms): 35 s on 4 vCPUs (Intel Xeon).", "CCSD(T) in a triple-zeta basis, and MP2 in a quadruple-zeta one, in our DFT code, 5 runs (1 to 6 atoms): 2 to 9 s each on 4 vCPUs (AMD EPYC).", "search for a saddle point, with the learned potential OrbMol-v2 (6 atoms): 60 s on 4 vCPUs (AMD EPYC).", "PBE0-D3(BJ) saddle search and vibrations, in our DFT code (6 atoms): 34 s on 4 vCPUs (AMD EPYC).", "ωB97M-V saddle search, relaxations and vibrations, in our DFT code (6 atoms): 123 s on 4 vCPUs (AMD EPYC)."]}